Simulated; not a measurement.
{"formula": "Pb2(CN2)Cl2", "space_group": "C2/m", "property": "relaxed structure and formation energy", "method": {"name": "r²SCAN", "program": "dft", "known_error": "On compounds other than oxides and halides in our tests, it missed measured formation enthalpies by 0.06 eV per atom and volumes by 1.6% on average. Its competing phases and elements may have used any of our builds. Put on one zero, their energies agreed within 0.13 meV per atom in nine of ten, but about one magnetic run in fifty ended in another state."}, "notes": ["A learned potential took the relaxation's first steps, and DFT finished it. No distortion of lower symmetry was looked for, except any that an order of spins or orbitals brings, so the crystal may be unstable against one.", "The values with spin–orbit coupling rest on a further run, with no atom moved. All the others leave it out. In our tests on four compounds of Pb, formation energies lay 0.12 eV per atom below measured enthalpies on average without the coupling, and 0.03 below with it.", "The hull is built from a list of measured and predicted phases of these elements, in the same method. Most of those were relaxed by a learned potential and then loosely by DFT, which in a few left the potential's cell as it was.", "Without spin–orbit coupling, which lowers free atoms of Tl, Pb, Bi and Po, the cohesive energy is too high.", "The formation energy is relative to fcc Pb, graphite, N₂ molecules and Cl₂ molecules.", "Our list of phases has no other structure of this formula, so none was compared.", "Without spin–orbit coupling, the gap in r²SCAN of a halide of Tl or Pb is typically about 10% too narrow.", "With spin–orbit coupling a gap in r²SCAN is usually too narrow, so it needn't be nearer the real one than the gap without."], "structure": {"cell": {"a": 9.708, "b": 4.154, "c": 7.544, "beta": 97.94}, "sites": [["Pb", "4i", 0.3116, 0, 0.2236], ["C", "2a", 0, 0, 0], ["N", "4i", 0.119, 0, 0.9615], ["Cl", "4i", 0.3721, 0, 0.6614]], "relaxed_in": "r²SCAN", "before_relaxation": {"source": "a calculated one, made by putting other elements into a structure from the Materials Project or the Crystallography Open Database and relaxing it with the learned potential PET-OMat", "space_group": "C2/m", "cell": {"a": 9.718, "b": 4.21, "c": 7.684, "beta": 96.86}, "sites": [["Pb", "4i", 0.3078, 0, 0.2231], ["C", "2a", 0, 0, 0], ["N", "4i", 0.121, 0, 0.9643], ["Cl", "4i", 0.3711, 0, 0.6562]]}}, "values": {"formation_energy_eV_per_atom": -0.61, "energy_above_hull_meV_per_atom": 0, "cohesive_energy_eV_per_atom": 4.24, "band_gap_eV": 2.78, "gap_is_direct": true, "least_direct_gap_eV": 2.78, "density_g_per_cm3": 5.79, "volume_Å3_per_atom": 21.52, "magnetic_order": "none", "formation_energy_with_spin_orbit_eV_per_atom": -0.52, "band_gap_with_spin_orbit_eV": 2.46, "least_direct_gap_with_spin_orbit_eV": 2.46, "dimensions_of_bonding": 3, "is_polar": false, "nearest_neighbours_Å": {"C–N": 1.23, "Pb–N": 2.53, "Pb–Cl": 2.95}, "neighbours": {"Pb": "3 N (1 at 2.53 and 2 at 2.64 Å) and 4 Cl (2 at 2.95, 1 at 3.07 and 1 at 3.27 Å)", "C": "2 N at 1.23 Å (180° apart)", "N": "1 C at 1.23 Å and 3 Pb (1 at 2.53 and 2 at 2.64 Å)", "Cl": "4 Pb (2 at 2.95, 1 at 3.07 and 1 at 3.27 Å)"}, "shortest_distances_of_other_pairs_Å": {"Pb–C": 3.25}, "lowest_mixture_of_other_formulas": [{"formula": "PbCl2", "space_group": "Pnma", "share_of_atoms": 0.429, "formation_energy_eV_per_atom": -1.399, "structure_is_from": "the Materials Project"}, {"formula": "N2", "space_group": "Pa-3", "share_of_atoms": 0.286, "formation_energy_eV_per_atom": -0.016, "structure_is_from": "the Materials Project"}, {"formula": "C", "share_of_atoms": 0.143}, {"formula": "Pb", "share_of_atoms": 0.143}], "energy_above_that_mixture_meV_per_atom": -6}, "notes_on_the_results": {"notes": ["Through its 3 N and 4 Cl, Pb shares edges with 7 Pb, and corners with 4 Pb. That count leaves out C.", "No moments survive from a start with parallel spins.", "The band gap is direct, at the zone-boundary point k = (1, 0, −0.5). Here k is in the reciprocal axes of the conventional cell."]}, "run_times": {"relaxation_and_ground_state": ["r²SCAN single point, 2 runs (7 atoms): 7 s (50 k-points) and 10 s (72 k-points, spin-polarised) on 4 vCPUs (Intel Xeon).", "r²SCAN relaxation (7 atoms, 72 k-points, 6 steps): 11 s on 4 vCPUs (Intel Xeon).", "r²SCAN relaxation (7 atoms, 240 k-points, 2 steps): 8 s on 16 vCPUs (Intel Xeon).", "r²SCAN single point with band energies, 2 runs (7 atoms, 72 k-points): 9 s (bands at 34 k-points) and 20 s (bands at 126 k-points) on 4 vCPUs (Intel Xeon).", "r²SCAN+SOC single point with band energies (7 atoms, 50 k-points, bands at 10 k-points): 16 s on 4 vCPUs (Intel Xeon).", "r²SCAN+SOC single point with band energies (7 atoms, 50 k-points, with a search for the band edges over many further k-points): 10 s on 16 vCPUs (Intel Xeon).", "Together these used 9.7 vCPU-minutes."]}}